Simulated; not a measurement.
{"material": "amorphous SiO₂/largely crystalline HfO₂ with an oxide layer of 75% Zr and 25% Al", "family": "dipole layers between amorphous silica and largely crystalline hafnia", "design": {"dopant": "Zr", "codopant": "Al", "share": 25}, "added_cations_1e14_per_cm2": {"Al": 1.81, "Zr": 5.44}, "method": "Learned potentials made this structure. NEP89 quenched the two films, and PET-MAD relaxed them, and then, with every mass set to 25 u, melted the middle of the stack at 5000 K, held it at 3200 K for 4.5 ps, cooled it to 1400 K in 9 ps and then to 100 K, and relaxed it. r²SCAN at 500 eV (PAW, Γ point, dipole correction) then relaxed it for up to 12 steps, towards 0.12 eV/Å. Atoms tagged 0 stayed where the potentials put them, and those tagged 2 moved as one body. The undoped stacks' and crystalline oxides' values were calculated beforehand in the DFT code, with the same PAW files. A threshold shift is the vacuum step of a blank, which is the same stack with a layer of HfO₂, less this stack's.", "check_against_measurements": "This method missed its check: for six elements, differences between mean shifts were 0.32 V off, where 0.25 was allowed and predicting no change gives 0.44. That supports a large change's direction, and not its size. The other quantities are unchecked. Measured with Al alone, in other stacks: +40 mV for each 10¹⁴/cm² (Suarez-Segovia et al., IEEE Electron Device Letters), and +0.12 V for 0.56 nm of its oxide (Zheng et al., IEEE Transactions on Electron Devices, 2022). No measured shift was compared for Zr.", "limits": "There is no silicon channel, gate metal or fixed charge, and the layer was put at the interface by hand. The potentials have no explicit long-range electrostatics. PET-MAD's energies favour large dipoles more than r²SCAN's do, so it probably exaggerates differences between layers. The slab's free faces can set its gap. The melt's height is fixed by an assumed volume for each oxide, which the added thickness mostly repeats.", "note": "This is one small glass. Its step scatters from glass to glass by 0.6 to 1.2 V, depending on the layer, so only the mean of many is a prediction. A state's shares are as the DFT code divides it among the atoms, and another division would give other shares.", "zero_of_the_shifts": "The blank only adds HfO₂ to HfO₂, which should shift nothing, yet its vacuum step lies 0.26 ± 0.05 V from that of the stack with no layer, for an unknown cause. So the zero of these shifts is unsure by about that much, and those from the blank were mostly more negative than the measured ones. This layer's mean shift is negative from the blank and positive from the stack with no layer, so the calculation doesn't show which way it moves a threshold.", "threshold_shift_of_all_cells_V": {"mean": -0.049, "standard_error": 0.066, "cells": 128, "mean_from_the_stack_with_no_layer": 0.216}, "r2SCAN": {"vacuum_step_hafnia_less_silica_eV": -1.227, "slab_gap_eV": 4.143, "highest_filled_state_shares": {"O": 0.96, "Si": 0.0, "Hf": 0.04, "Zr": 0.01, "Al": 0.0}, "lowest_empty_state_shares": {"O": 0.3, "Si": 0.0, "Hf": 0.11, "Zr": 0.59, "Al": 0.0}, "threshold_shift_V": 0.493, "largest_force_left_eV_per_angstrom": 0.115, "dopants": {"Al": {"effective_coordination_number": 4.35, "oxygen_bond_angstrom": 1.789, "share_of_its_oxygens_on_Si": 0.33, "share_of_its_oxygens_on_Hf": 0.67}, "Zr": {"effective_coordination_number": 5.23, "oxygen_bond_angstrom": 2.072, "share_of_its_oxygens_on_Si": 0.19, "share_of_its_oxygens_on_Hf": 0.77}}, "Si_O_Si_bridges": 44, "oxygens_on_one_Si": 8, "O_O_bonds": 0}, "structure_from_the_learned_potentials": {"cell_angstrom": [10.5, 10.5, 29.0], "elements": "O O Si O O O O O O O Si O O O Si Si O O Si Si O O Si Si O O Si O Si Si O Si Si Si Si Si O Si Si O Si O Si O O O O O Si O O O O O O Si O O O O O O O Si O O Si O O O O O O Hf Hf Hf O O O Hf O O O O O Hf O O O Hf Hf Hf O O O Hf O O O O O Hf O O O O O O O Hf O O O O Hf O Hf O O Hf Hf O O O Hf O O O O O Hf O Hf Hf Hf Hf O Hf O O O Hf O Hf Zr O Al O O O O Zr O O Zr O O O O Zr Zr O O O Zr O Al", "tags": "10100010110100101111011010000011100011111111101011110000100000100001011122112221211122111112122221211212212122121111121221112222222111121112222111111111111111111111111", "positions_angstrom": [[8.434, 8.824, 10.046], [10.096, 2.97, 6.119], [1.181, 9.75, 11.367], [10.276, 7.886, 8.242], [8.275, 9.634, 7.599], [0.673, 5.413, 7.36], [8.236, 4.74, 10.458], [6.567, 9.819, 5.454], [1.122, 6.31, 9.822], [0.637, 2.869, 13.666], [7.968, 6.648, 6.468], [6.426, 6.443, 10.841], [10.433, 0.871, 7.663], [6.603, 4.826, 8.46], [6.31, 7.347, 12.178], [10.237, 1.318, 6.109], [4.94, 3.307, 13.227], [8.017, 2.761, 12.743], [7.725, 1.622, 11.654], [2.209, 5.488, 10.718], [8.426, 7.992, 5.612], [3.648, 2.3, 11.17], [5.109, 2.765, 11.718], [3.906, 7.888, 8.018], [3.477, 6.444, 11.026], [9.047, 0.356, 5.484], [1.273, 0.52, 8.494], [5.052, 3.951, 6.638], [8.095, 9.594, 5.986], [8.754, 8.41, 8.55], [5.678, 3.975, 10.801], [3.757, 8.04, 11.003], [3.108, 2.717, 9.7], [2.573, 0.771, 5.954], [4.541, 2.48, 7.089], [5.128, 10.182, 6.119], [2.46, 8.784, 11.573], [0.379, 4.114, 12.632], [8.759, 9.185, 11.575], [7.76, 8.189, 12.44], [6.694, 5.014, 10.098], [6.836, 7.179, 16.35], [4.408, 2.726, 14.657], [2.693, 4.271, 9.769], [1.672, 5.007, 12.183], [2.347, 10.496, 7.39], [6.107, 1.492, 11.57], [4.578, 6.407, 7.869], [9.2, 3.5, 10.077], [10.392, 3.56, 11.168], [5.073, 8.356, 11.894], [8.384, 2.104, 10.24], [7.896, 7.128, 8.037], [5.435, 1.147, 6.801], [3.135, 2.264, 6.293], [9.962, 4.317, 7.081], [8.356, 0.176, 11.991], [4.354, 2.448, 8.696], [2.32, 7.533, 7.779], [6.473, 6.124, 6.111], [8.878, 5.3, 6.358], [1.109, 0.936, 5.274], [4.075, 8.516, 9.488], [0.96, 6.769, 8.254], [9.624, 3.639, 8.528], [4.681, 8.892, 7.004], [5.628, 5.337, 7.261], [1.838, 1.879, 9.186], [3.78, 10.468, 5.195], [10.327, 8.945, 11.847], [1.239, 7.497, 16.186], [1.004, 10.036, 9.753], [5.872, 5.651, 21.794], [7.126, 2.149, 23.376], [0.837, 2.175, 19.657], [6.018, 2.176, 19.597], [8.595, 5.653, 21.981], [5.872, 2.15, 21.794], [5.834, 0.4, 23.751], [3.312, 0.436, 18.458], [5.833, 7.406, 23.75], [1.932, 1.857, 17.792], [9.427, 4.257, 16.279], [4.711, 3.874, 20.171], [0.58, 3.902, 23.742], [9.711, 7.401, 22.269], [2.02, 7.467, 19.542], [10.01, 7.324, 20.214], [6.794, 4.537, 15.148], [7.105, 1.037, 16.168], [8.443, 10.318, 18.728], [7.129, 9.148, 23.376], [9.872, 8.686, 18.157], [3.347, 2.152, 21.99], [5.875, 9.146, 21.792], [9.709, 3.901, 22.268], [0.58, 0.401, 23.743], [1.969, 0.378, 19.94], [8.596, 9.15, 21.982], [4.457, 2.138, 18.135], [5.061, 7.347, 20.082], [4.459, 7.404, 22.28], [3.967, 7.124, 15.92], [8.276, 7.399, 23.799], [3.021, 3.901, 23.802], [7.36, 2.42, 17.914], [5.833, 3.904, 23.751], [8.692, 2.065, 15.29], [8.274, 3.901, 23.794], [1.871, 9.15, 23.376], [9.976, 4.007, 20.126], [0.579, 7.401, 23.743], [7.689, 5.893, 18.726], [9.964, 0.329, 20.041], [5.871, 5.481, 19.672], [7.207, 3.815, 19.97], [10.488, 2.208, 16.259], [0.622, 5.645, 21.786], [7.663, 8.491, 19.283], [1.873, 5.649, 23.374], [7.128, 5.651, 23.375], [2.183, 5.648, 17.758], [4.626, 0.426, 20.089], [5.57, 1.867, 15.371], [9.71, 0.402, 22.27], [3.344, 9.154, 21.99], [3.02, 0.402, 23.805], [3.345, 5.653, 21.988], [0.619, 2.149, 21.788], [8.276, 0.4, 23.797], [4.46, 0.402, 22.281], [7.159, 0.518, 20.098], [8.595, 4.001, 18.525], [0.831, 9.104, 19.67], [5.796, 9.224, 19.589], [4.461, 3.904, 22.279], [4.088, 3.99, 15.687], [5.47, 5.802, 15.938], [7.068, 9.984, 14.94], [0.621, 9.146, 21.788], [8.592, 2.15, 21.982], [1.873, 2.151, 23.374], [3.019, 7.401, 23.803], [1.005, 5.655, 19.693], [0.163, 9.352, 16.216], [3.138, 1.795, 14.41], [1.605, 1.38, 13.749], [4.941, 5.228, 17.844], [1.455, 3.766, 16.25], [1.382, 0.526, 12.283], [4.256, 9.126, 18.191], [2.924, 7.646, 17.453], [9.451, 8.23, 15.168], [0.819, 0.585, 15.205], [3.163, 3.704, 17.594], [1.997, 3.848, 19.519], [9.348, 0.336, 16.936], [10.001, 2.484, 18.192], [10.128, 5.858, 18.149], [0.555, 5.544, 16.332], [7.508, 8.143, 14.788], [6.209, 6.788, 13.691], [1.796, 9.52, 17.711], [6.623, 10.332, 17.731], [8.372, 3.844, 14.364], [9.861, 5.036, 13.533], [8.867, 7.234, 18.821]]}, "structure_after_r2SCAN": {"cell_angstrom": [10.5, 10.5, 29.0], "elements": "O O Si O O O O O O O Si O O O Si Si O O Si Si O O Si Si O O Si O Si Si O Si Si Si Si Si O Si Si O Si O Si O O O O O Si O O O O O O Si O O O O O O O Si O O Si O O O O O O Hf Hf Hf O O O Hf O O O O O Hf O O O Hf Hf Hf O O O Hf O O O O O Hf O O O O O O O Hf O O O O Hf O Hf O O Hf Hf O O O Hf O O O O O Hf O Hf Hf Hf Hf O Hf O O O Hf O Hf Zr O Al O O O O Zr O O Zr O O O O Zr Zr O O O Zr O Al", "tags": "10100010110100101111011010000011100011111111101011110000100000100001011122112221211122111112122221211212212122121111121221112222222111121112222111111111111111111111111", "positions_angstrom": [[8.4, 8.826, 10.033], [10.096, 2.97, 6.119], [1.19, 9.66, 11.291], [10.276, 7.886, 8.242], [8.275, 9.634, 7.599], [0.673, 5.413, 7.36], [8.236, 4.663, 10.474], [6.567, 9.819, 5.454], [1.141, 6.303, 9.822], [0.78, 2.752, 13.562], [7.968, 6.648, 6.468], [6.441, 6.415, 10.778], [10.433, 0.871, 7.663], [6.603, 4.826, 8.46], [6.332, 7.274, 12.134], [10.237, 1.318, 6.109], [5.076, 3.197, 13.145], [8.055, 2.699, 12.642], [7.77, 1.543, 11.575], [2.26, 5.468, 10.662], [8.426, 7.992, 5.612], [3.663, 2.272, 11.148], [5.162, 2.691, 11.626], [3.906, 7.888, 8.018], [3.544, 6.403, 10.949], [9.047, 0.356, 5.484], [1.273, 0.52, 8.494], [5.052, 3.951, 6.638], [8.095, 9.594, 5.986], [8.754, 8.41, 8.55], [5.677, 3.94, 10.748], [3.794, 8.001, 10.982], [3.106, 2.698, 9.689], [2.573, 0.771, 5.954], [4.541, 2.48, 7.089], [5.128, 10.182, 6.119], [2.463, 8.696, 11.543], [0.516, 4.04, 12.59], [8.773, 9.127, 11.559], [7.793, 8.092, 12.396], [6.709, 4.972, 10.079], [6.903, 7.0, 16.254], [4.551, 2.532, 14.53], [2.698, 4.251, 9.703], [1.791, 4.942, 12.132], [2.347, 10.496, 7.39], [6.157, 1.427, 11.416], [4.578, 6.407, 7.869], [9.23, 3.456, 10.072], [10.442, 3.556, 11.139], [5.097, 8.3, 11.901], [8.488, 2.015, 10.19], [7.896, 7.128, 8.037], [5.435, 1.147, 6.801], [3.135, 2.264, 6.293], [9.962, 4.317, 7.081], [8.376, 0.11, 11.992], [4.354, 2.448, 8.696], [2.32, 7.533, 7.779], [6.473, 6.124, 6.111], [8.878, 5.3, 6.358], [1.109, 0.936, 5.274], [4.105, 8.523, 9.483], [0.96, 6.769, 8.254], [9.624, 3.639, 8.528], [4.681, 8.892, 7.004], [5.628, 5.337, 7.261], [1.826, 1.861, 9.209], [3.78, 10.468, 5.195], [10.342, 8.858, 11.796], [1.396, 7.297, 15.996], [1.011, 9.964, 9.691], [6.119, 5.441, 21.587], [7.374, 1.939, 23.168], [1.043, 1.952, 19.458], [6.226, 1.964, 19.384], [8.842, 5.443, 21.774], [6.12, 1.94, 21.586], [6.082, 0.19, 23.543], [3.514, 0.224, 18.254], [6.08, 7.196, 23.543], [2.108, 1.638, 17.622], [9.578, 4.027, 16.168], [4.924, 3.663, 19.962], [0.827, 3.692, 23.535], [9.958, 7.191, 22.061], [2.219, 7.268, 19.336], [10.22, 7.113, 20.008], [6.957, 4.382, 15.062], [7.273, 0.852, 15.999], [8.648, 10.115, 18.55], [7.376, 8.938, 23.168], [10.069, 8.481, 17.961], [3.594, 1.942, 21.782], [6.122, 8.936, 21.585], [9.957, 3.691, 22.06], [0.828, 0.191, 23.536], [2.2, 0.159, 19.758], [8.844, 8.94, 21.774], [4.635, 1.936, 17.941], [5.27, 7.145, 19.891], [4.706, 7.194, 22.073], [4.078, 6.934, 15.689], [8.524, 7.19, 23.591], [3.269, 3.692, 23.595], [7.532, 2.234, 17.709], [6.081, 3.694, 23.543], [8.839, 1.876, 15.107], [8.521, 3.691, 23.587], [2.119, 8.94, 23.168], [10.193, 3.815, 19.923], [0.827, 7.191, 23.536], [7.876, 5.699, 18.531], [10.191, 0.114, 19.84], [6.063, 5.282, 19.462], [7.408, 3.613, 19.771], [10.626, 1.994, 16.11], [0.87, 5.435, 21.579], [7.87, 8.292, 19.092], [2.12, 5.439, 23.167], [7.376, 5.441, 23.168], [2.331, 5.454, 17.548], [4.85, 0.214, 19.875], [5.719, 1.656, 15.198], [9.957, 0.192, 22.062], [3.592, 8.944, 21.782], [3.268, 0.192, 23.598], [3.592, 5.443, 21.781], [0.867, 1.939, 21.58], [8.523, 0.19, 23.59], [4.708, 0.192, 22.074], [7.387, 0.323, 19.914], [8.792, 3.805, 18.346], [1.046, 8.905, 19.468], [5.996, 9.012, 19.375], [4.708, 3.694, 22.071], [4.231, 3.789, 15.55], [5.56, 5.619, 15.758], [7.212, 9.783, 14.801], [0.869, 8.937, 21.58], [8.84, 1.94, 21.774], [2.121, 1.941, 23.167], [3.266, 7.192, 23.596], [1.199, 5.458, 19.475], [0.324, 9.131, 16.03], [3.284, 1.609, 14.246], [1.73, 1.249, 13.618], [5.054, 5.08, 17.673], [1.602, 3.549, 16.112], [1.402, 0.468, 12.142], [4.438, 8.907, 17.985], [3.088, 7.446, 17.25], [9.563, 7.962, 15.084], [0.963, 0.403, 15.031], [3.313, 3.503, 17.45], [2.192, 3.642, 19.324], [9.504, 0.126, 16.737], [10.155, 2.233, 18.041], [10.3, 5.67, 17.946], [0.712, 5.341, 16.115], [7.622, 7.939, 14.71], [6.262, 6.62, 13.606], [1.972, 9.331, 17.51], [6.8, 10.15, 17.574], [8.524, 3.699, 14.28], [10.067, 4.946, 13.581], [9.065, 7.031, 18.629]]}, "run_times": ["melt and quench of 2 cells with the learned potential PET-MAD, 64 runs (167 atoms): 2,811 to 7,148 s each on 4 vCPUs (AMD EPYC, Intel Xeon).", "r²SCAN relaxation, 128 runs (167 atoms): 130 to 963 s each on 16 vCPUs (AMD EPYC, Intel Xeon).", "HSE06 single point, 4 runs (167 atoms): 444 to 1,041 s each on 16 vCPUs (AMD EPYC, Intel Xeon)."]}